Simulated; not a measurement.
{"formula": "Ti2TeSe3", "space_group": "Pm", "property": "plasma frequency and Fermi velocity", "method": {"name": "r²SCAN+rVV10", "program": "The DFT code and BoltzTraP2 26.3.1", "known_error": "In our tests on 28 metals, its plasma frequencies missed the measured ones by 13% in the median and were mostly too high, most of all in the magnets Fe and FeSn, at 1.7 and 2.6 times the measured."}, "notes": ["BoltzTraP2 interpolated the bands from 1055 irreducible k-points. The sums over the Fermi surface are at 300 K, without spin–orbit coupling. The plasma frequency is Drude's, unscreened. All electrons are taken to have one mean free path λ, which isn't calculated. Correlations that make electrons heavier are left out."], "structure": {"cell": {"a": 6.242, "b": 3.584, "c": 6.321, "beta": 89.86}, "sites": [["Ti", "1a", 0, 0, 0], ["Ti", "1b", 0.4856, 0.5, 0.0051], ["Te", "1a", 0.6609, 0, 0.7164], ["Se", "1a", 0.3255, 0, 0.2386], ["Se", "1b", 0.1596, 0.5, 0.7578], ["Se", "1b", 0.8238, 0.5, 0.2288]], "relaxed_in": "r²SCAN+rVV10", "starting_structure": "a calculated one from the Open Quantum Materials Database"}, "values": {"plasma_frequency_eV": 1.63, "rms_fermi_velocity_1e5_m_per_s": 3.1, "resistivity_times_mean_free_path_1e-16_ohm_m2": 63.1, "lowest_plasma_frequency_eV": 0.64, "highest_plasma_frequency_eV": 1.98, "resistivity_times_mean_free_path_along_best_axis_1e-16_ohm_m2": 44.5, "resistivity_times_mean_free_path_along_worst_axis_1e-16_ohm_m2": 244}, "ground_state": {"method": "r²SCAN+rVV10", "program": "dft", "energy_above_hull_meV_per_atom": 4, "magnetic_order": "none"}, "notes_on_the_results": {"notes": ["The plasma frequency is 1.98 eV along b, 1.91 at 2° from a and 0.64 at 2° from the normal to the ab plane, with a root mean square of 1.63. On their own k-mesh, these sums have 0.25 states per eV and atom at the Fermi level.", "The resistivity times λ is 44.5 × 10⁻¹⁶ Ω m² at 3° from a, 47.6 along b and 244 at 3° from the normal to the ab plane, with a harmonic mean of 63.1."]}, "run_times": {"this_property": ["r²SCAN+rVV10 single point with band energies, 5 runs (6 atoms, 320 k-points): from 12 s (bands at 152 k-points) to 23 s (bands at 1,055 k-points) on 16 vCPUs (AMD EPYC), summing to 83 s.", "BoltzTraP2, band interpolation and Boltzmann transport, 3 runs (6 atoms, 5 bands): from 4 s (152 irreducible k-points) to 8 s (1,055 irreducible k-points) on 4 vCPUs (AMD EPYC), summing to 17 s.", "Together these used 23 vCPU-minutes."]}}